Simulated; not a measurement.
{"formula": "NbWS4", "space_group": "Pm", "property": "surface energy and work function", "of": {"face": "(0 0 1)", "terminations": ["2 S, with NbW at 1.54 Å beneath it as cut", "2 S, with NbW at 1.55 Å beneath it as cut"]}, "method": {"name": "r²SCAN+rVV10 on a slab", "program": "dft", "known_error": "In our r²SCAN tests, work functions were 0.2 eV too low on average and up to 0.7 (37 faces of 16 crystals), and five elements' mean surface energies within 21% of measurement; compounds' are untested."}, "notes": ["The surface stress is rough: in our test on one face of a metal, it went from 0.8 to 1.9 N/m with the mesh and the thickness.", "Layers, chains or molecules can stay where the learned potential left them, with forces under the limit, so the outer atoms' moves are unsure.", "The cut breaks no bond between nearest neighbours.", "The slab's two sides differ, so its energy and stress are their means, and any pair of numbers is in the order of the terminations.", "The slab is bare and stoichiometric. A learned potential (PET-OMat) chose its cut and starting positions, from which r²SCAN+rVV10 relaxed it, with its middle held. A reconstruction may have been missed, and no other thickness was tried.", "The values leave out spin–orbit coupling."], "structure": {"cell": {"a": 5.662, "b": 3.26, "c": 6.361, "beta": 107.26}, "sites": [["Nb", "1a", 0, 0, 0], ["W", "1b", 0.4893, 0.5, -0.0003], ["S", "1a", 0.5717, 0, 0.7486], ["S", "1a", 0.7389, 0, 0.2506], ["S", "1b", 0.08, 0.5, 0.7417], ["S", "1b", 0.252, 0.5, 0.2571]], "relaxed_in": "r²SCAN+rVV10", "starting_structure": "a calculated one, made by putting other elements into a structure from the Materials Project or the Crystallography Open Database and relaxing it with the learned potential PET-OMat", "slab": {"atoms": 18, "thickness_A": 18.2, "surface_cell": {"a": 3.26, "b": 5.66, "gamma": 90.0}}}, "values": {"mean_surface_energy_J_per_m2": 0.21, "cleavage_energy_meV_per_A2": 26.4, "work_function_eV": [6.12, 6.13], "mean_tensile_surface_stress_averaged_over_directions_N_per_m": 0.0, "outer_atoms_move_out_from_slab_middle_A": [{"S": 0.02}, {"S": 0.02}]}, "ground_state": {"method": "r²SCAN+rVV10", "program": "dft", "energy_above_hull_meV_per_atom": 14, "magnetic_order": "none"}, "run_times": {"this_property": ["The learned potential PET-OMat, first guess at the structure, which DFT may not use (6 atoms): 9 s on 4 vCPUs (Intel Xeon).", "The learned potential PET-OMat, screening and relaxations of candidate slabs (at most 112 atoms, 14 faces): 2.2 min on 16 vCPUs (AMD EPYC).", "r²SCAN+rVV10 relaxation in a fixed cell (18 atoms, 84 k-points, cell with vacuum, 4 steps): 4 s on one H100 GPU.", "r²SCAN+rVV10 single point, 2 runs: 99 s (18 atoms, 170 k-points, cell with vacuum) and 1.9 min (6 atoms, 1,870 k-points) on 4 vCPUs.", "Together these used 50 vCPU-minutes and 4 s of an H100."]}}